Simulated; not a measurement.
{"material": "amorphous C₄₆Si₂₄H₁₉N₁₁ at 2.777 g/cm³", "family": "covalent amorphous films", "design": {"base": "C", "second": "Si", "second_percent": 24, "third": "H", "third_percent": 19, "fourth": "N", "fourth_percent": 11, "packing": 103}, "nominal_atomic_percent": {"C": 46.0, "H": 19.0, "N": 11.0, "Si": 24.0}, "method": "One cell of this glass, which learned potentials quenched from the melt and DFT then relaxed. One cell's values scatter about the glass's. Springs hindered gas molecules from forming while it was hot, and where there is Si they also hinder any O from bonding to C or H. The density is an input. So fast a quench leaves far more dangling bonds than a real film has, and the composition may really crystallise or unmix. VASP then calculated the cells in r²SCAN+rVV10 at one k-point, without spin. A cell counts as relaxed if no force is over 0.15 eV/Å. A learned potential proposes how the ions follow a strain or a field, and directions in which it slides are pinned. That can leave one cell's modulus a fifth too high. The moduli are Voigt's averages, an upper bound. Neighbours are counted within 0.4 Å of the sum of their covalent radii but not across four-membered rings, and their means are over the atoms other than hydrogen. The mean bond length averages each kind of bond's median, and leaves out bonds to hydrogen. The formation energy is from the elements' crystals and molecules, whose runs had their own cutoff and k-meshes, with no correction. The electrons' responses are plain r²SCAN's. The spectrum is of independent electrons on a finer mesh, with the empty bands raised by HSE06's shift. The index is at 633 nm, from ε∞ in a finite field, with that spectrum's dispersion. A defect's absorption can pull a cell's index below √ε∞.", "check_against_measurements": {"summary": "Against measurements on deposited films, at their measured densities, this method's mean error, and its root-mean-square error in a change, were: Young's modulus 15% high and 31% (9 cases, and 4 with no value); index 31% high and 76% (10 cases, and 7 with no value); dielectric constant κ 4% low and 23% (13 cases, and 1 with no value). Over amorphous materials of all sorts, they were 1% high and 2% for 50 bond lengths, and 1% high and 13% for 53 coordination numbers. The index did no better than predicting no change. No formation energy or thermal conductivity was compared.", "properties": {"Young's modulus": {"bar": "missed, with an error in a change of 31%, against a bar of 22% and 143% for predicting no change", "least_change_taken_as_resolved": "37%"}, "dielectric constant κ": {"bar": "missed, with an error in a change of 23%, against a bar of 15% and 40% for predicting no change", "least_change_taken_as_resolved": "27%"}, "mean bond length": {"bar": "missed, with an error in a change of 2.7% among films, against a bar of 2% and 22% for predicting no change", "least_change_taken_as_resolved": "4%"}, "mean coordination number": {"bar": "missed, with an error in a change of 13% (15% among films), against a bar of 10% and 69% for predicting no change", "least_change_taken_as_resolved": "17%"}}, "failed": {"refractive index": "an error in a change of 76%, against a bar of 3.5% and 18% for predicting no change"}}, "atoms_in_the_cell": {"C": 52, "H": 22, "N": 12, "Si": 27}, "density_g_per_cm3": 2.777, "youngs_modulus_gpa": 278.815, "mean_coordination": 3.703, "mean_bond_length_angstrom": 1.732, "formation_energy_ev_per_atom": 0.09, "pressure_gpa": 6.754, "bulk_modulus_gpa": 181.868, "shear_modulus_gpa": 112.02, "failures": [], "structure_from_the_learned_potential": {"cubic_cell_side_angstrom": 9.798, "positions_angstrom": {"C": [[2.088, 7.464, 6.664], [1.684, 2.134, 4.007], [2.979, 5.012, 3.34], [5.357, 1.957, 3.642], [4.437, 9.204, 9.741], [0.779, 0.093, 2.435], [3.081, 9.21, 9.141], [9.248, 1.653, 3.737], [3.098, 6.262, 4.172], [8.747, 9.457, 6.087], [2.147, 5.262, 0.283], [5.758, 7.105, 2.453], [8.599, 6.647, 2.556], [2.969, 2.738, 1.492], [9.208, 9.458, 1.821], [1.028, 1.754, 5.407], [3.297, 9.665, 3.021], [1.989, 7.207, 3.731], [4.895, 0.747, 0.538], [7.787, 8.096, 0.367], [2.053, 7.678, 2.287], [1.951, 9.187, 2.439], [0.743, 7.739, 5.954], [0.722, 1.559, 2.954], [5.752, 0.655, 7.534], [6.916, 4.968, 9.336], [3.017, 6.364, 9.401], [8.146, 8.028, 1.915], [8.146, 7.121, 6.346], [9.447, 6.697, 6.214], [5.71, 7.151, 8.002], [5.649, 6.407, 1.293], [5.883, 1.072, 6.143], [0.96, 7.681, 4.461], [0.284, 9.159, 6.208], [7.996, 1.707, 3.032], [6.754, 1.293, 3.87], [1.186, 0.499, 6.427], [4.74, 3.312, 8.846], [3.288, 9.786, 4.586], [7.789, 8.463, 6.135], [8.242, 0.955, 1.686], [0.199, 4.418, 2.592], [5.367, 4.651, 9.461], [9.409, 1.698, 5.075], [2.515, 0.647, 9.034], [6.792, 8.224, 2.638], [5.072, 5.021, 1.147], [6.987, 1.279, 5.385], [5.555, 3.46, 3.802], [9.691, 5.759, 2.078], [8.36, 1.129, 5.952]], "H": [[4.575, 3.974, 3.858], [6.65, 0.241, 3.65], [0.213, 8.245, 3.93], [2.264, 0.238, 4.739], [7.042, 8.904, 0.332], [6.32, 9.138, 2.283], [3.092, 7.492, 1.996], [2.238, 0.204, 6.505], [4.02, 8.894, 2.735], [8.688, 6.837, 3.635], [3.505, 6.925, 0.405], [4.697, 8.331, 0.529], [6.982, 8.321, 3.711], [1.206, 5.415, 7.912], [4.941, 8.115, 4.834], [7.663, 6.075, 2.553], [8.361, 1.537, 6.966], [3.653, 3.565, 8.848], [7.442, 4.621, 0.442], [6.754, 8.754, 6.027], [6.225, 2.685, 1.373], [7.249, 0.605, 1.396]], "N": [[0.108, 3.106, 0.222], [8.295, 4.28, 4.816], [1.417, 4.527, 5.609], [1.651, 2.887, 7.986], [9.474, 0.6, 8.943], [3.672, 2.678, 6.058], [5.934, 5.936, 5.052], [3.817, 5.138, 6.993], [6.398, 4.226, 6.777], [0.687, 7.672, 9.502], [7.394, 2.407, 8.979], [9.144, 4.144, 7.549]], "Si": [[4.418, 5.917, 8.411], [6.29, 3.938, 2.139], [9.482, 4.869, 6.034], [2.117, 7.709, 8.552], [1.652, 3.989, 3.868], [8.389, 3.701, 3.148], [6.71, 6.779, 9.57], [4.155, 1.379, 2.275], [4.987, 8.9, 7.868], [7.59, 3.863, 8.085], [9.379, 8.914, 0.014], [0.864, 4.226, 8.779], [4.379, 1.398, 5.124], [4.687, 3.667, 7.012], [6.521, 6.266, 6.623], [8.739, 1.853, 0.075], [4.884, 6.806, 4.049], [2.657, 5.848, 5.965], [1.098, 6.576, 1.05], [1.09, 1.201, 8.176], [3.56, 8.534, 5.984], [3.521, 1.911, 9.776], [1.995, 2.994, 6.339], [1.045, 2.913, 1.646], [3.311, 4.575, 1.633], [5.874, 1.618, 8.997], [6.607, 4.334, 5.014]]}}, "structure_relaxed_by_dft": {"cubic_cell_side_angstrom": 9.798, "positions_angstrom": {"C": [[2.114, 7.463, 6.635], [1.713, 2.107, 4.001], [3.025, 4.982, 3.357], [5.38, 1.955, 3.62], [4.419, 9.196, 9.714], [0.789, 0.1, 2.406], [3.035, 9.207, 9.175], [9.264, 1.621, 3.734], [3.097, 6.263, 4.181], [8.756, 9.449, 6.139], [2.134, 5.259, 0.275], [5.714, 7.136, 2.462], [8.569, 6.642, 2.563], [2.97, 2.749, 1.492], [9.205, 9.462, 1.809], [1.06, 1.747, 5.398], [3.313, 9.654, 3.014], [2.004, 7.203, 3.714], [4.867, 0.754, 0.514], [7.758, 8.101, 0.39], [2.054, 7.675, 2.269], [1.954, 9.184, 2.419], [0.758, 7.724, 5.912], [0.737, 1.555, 2.936], [5.76, 0.66, 7.529], [6.924, 4.977, 9.352], [2.998, 6.378, 9.388], [8.125, 8.034, 1.937], [8.164, 7.117, 6.387], [9.467, 6.696, 6.259], [5.689, 7.152, 8.01], [5.599, 6.426, 1.308], [5.895, 1.067, 6.134], [0.977, 7.674, 4.435], [0.297, 9.141, 6.244], [8.011, 1.728, 3.023], [6.781, 1.294, 3.871], [1.206, 0.485, 6.435], [4.789, 3.316, 8.846], [3.295, 9.784, 4.574], [7.784, 8.455, 6.165], [8.243, 0.955, 1.683], [0.197, 4.412, 2.561], [5.382, 4.653, 9.463], [9.433, 1.669, 5.069], [2.478, 0.632, 9.055], [6.765, 8.242, 2.652], [5.056, 5.034, 1.135], [7.009, 1.267, 5.39], [5.555, 3.465, 3.795], [9.674, 5.75, 2.068], [8.379, 1.125, 5.971]], "H": [[4.559, 3.98, 3.86], [6.696, 0.242, 3.652], [0.228, 8.25, 3.909], [2.278, 0.275, 4.735], [7.008, 8.909, 0.316], [6.315, 9.169, 2.295], [3.086, 7.474, 1.952], [2.265, 0.198, 6.574], [4.044, 8.879, 2.734], [8.653, 6.801, 3.647], [3.472, 6.964, 0.382], [4.68, 8.327, 0.517], [6.952, 8.327, 3.733], [1.254, 5.395, 7.885], [4.89, 8.074, 4.97], [7.639, 6.054, 2.496], [8.381, 1.578, 6.967], [3.68, 3.526, 8.818], [7.471, 4.642, 0.462], [6.75, 8.753, 6.07], [6.265, 2.734, 1.348], [7.249, 0.612, 1.378]], "N": [[0.121, 3.088, 0.192], [8.301, 4.283, 4.818], [1.423, 4.522, 5.609], [1.675, 2.866, 7.981], [9.45, 0.595, 8.942], [3.696, 2.687, 6.063], [5.94, 5.941, 5.068], [3.819, 5.135, 6.992], [6.414, 4.251, 6.796], [0.643, 7.649, 9.481], [7.388, 2.421, 8.99], [9.154, 4.129, 7.559]], "Si": [[4.404, 5.918, 8.418], [6.298, 3.969, 2.147], [9.48, 4.887, 6.049], [2.075, 7.697, 8.53], [1.678, 3.981, 3.873], [8.405, 3.695, 3.156], [6.695, 6.785, 9.574], [4.155, 1.381, 2.263], [5.016, 8.905, 7.869], [7.603, 3.87, 8.106], [9.35, 8.91, 0.006], [0.865, 4.209, 8.759], [4.388, 1.416, 5.108], [4.704, 3.68, 7.019], [6.544, 6.283, 6.636], [8.728, 1.854, 0.078], [4.873, 6.788, 4.07], [2.651, 5.83, 5.963], [1.091, 6.576, 1.037], [1.061, 1.193, 8.165], [3.527, 8.577, 5.984], [3.5, 1.926, 9.769], [2.006, 2.983, 6.332], [1.042, 2.915, 1.633], [3.304, 4.587, 1.627], [5.864, 1.625, 8.99], [6.607, 4.33, 5.017]]}}, "run_times": ["melt and quenches on learned NEPs in LAMMPS, and an anneal on PET-MAD-S 1.6, 6 runs (113 to 115 atoms): 5,110 to 6,494 s each on 4 vCPUs (AMD EPYC).", "r²SCAN+rVV10 relaxation in VASP, 6 runs (113 to 115 atoms): 388 to 575 s each on 16 vCPUs (AMD EPYC, Intel Xeon).", "r²SCAN response to a field in VASP, with no result: 34 s on 16 vCPUs (Intel Xeon).", "r²SCAN+rVV10 elastic constants in VASP, 6 runs (113 to 115 atoms): 548 to 1,238 s each on 16 vCPUs (AMD EPYC, Intel Xeon).", "HSE06 levels in VASP, 4 runs (113 to 115 atoms): 69 to 117 s each on 16 vCPUs (AMD EPYC).", "r²SCAN optical spectrum in VASP, 4 runs (113 to 115 atoms): 324 to 503 s each on 16 vCPUs (AMD EPYC, Intel Xeon).", "r²SCAN response to a field in VASP, 3 runs (113 to 115 atoms): 744 to 1,915 s each on 16 vCPUs (AMD EPYC, Intel Xeon).", "r²SCAN+rVV10 force constants in VASP, 3 runs (113 to 115 atoms): 326 to 671 s each on 16 vCPUs (AMD EPYC, Intel Xeon)."]}